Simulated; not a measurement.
{"formula": "Cs6Au3HBr2", "space_group": "C2/m", "property": "electric field gradients and quadrupole couplings", "method": {"name": "r²SCAN+rVV10", "program": "dft", "known_error": "These runs use's own PAW data, which differ from the ground state's."}, "notes": ["The gradients are for atoms at rest. Vzz is the tensor's principal value of largest size. A coupling is the size of eQVzz/h, for the isotope's tabulated quadrupole moment Q (Stone, IAEA, INDC(NDS)-0833, 2021). A site's number counts its element's sites in the structure's order.", "Spin–orbit coupling is left out, which can move the gradients at and beside Au. In our tests it moved some heavy elements' by next to nothing, and Bi's in Bi₂Se₃ by over half.", "Our tests had no ²H.", "The remaining notes are on the crystal's structure and ground state.", "In our tests on compounds of Rh, Ir, Pd, Pt or Au with oxygen or a halogen, the gap in r²SCAN+rVV10 was typically 30 to 50% narrower than HSE06's, which may itself be too wide."], "caution": "Some of these results are doubtful; see the notes after them.", "values": {"sites": {"Cs1": {"Vzz_1e21_V_per_m2": 1.79, "asymmetry": 0.51, "isotope": "133Cs", "quadrupole_coupling_size_MHz": 0.149, "highest_NQR_line_MHz": 0.031}, "Cs2": {"Vzz_1e21_V_per_m2": 1.51, "asymmetry": 0.27, "isotope": "133Cs", "quadrupole_coupling_size_MHz": 0.125, "highest_NQR_line_MHz": 0.027}, "Au1": {"Vzz_1e21_V_per_m2": 1.94, "asymmetry": 0.79, "Vzz_axis": "at 42° to its shortest bond (to Cs)", "isotope": "197Au", "quadrupole_coupling_size_MHz": 25.7, "highest_NQR_line_MHz": 14.1}, "Au2": {"Vzz_1e21_V_per_m2": -1.17, "asymmetry": 0.95, "Vzz_axis": "at 49° to its shortest bond (to Cs)", "isotope": "197Au", "quadrupole_coupling_size_MHz": 15.5, "highest_NQR_line_MHz": 8.82}, "H": {"Vzz_1e21_V_per_m2": -0.009, "asymmetry": 0.22, "isotope": "2H", "quadrupole_coupling_size_MHz": 0.0006, "highest_NQR_line_MHz": 0.0005}, "Br": {"Vzz_1e21_V_per_m2": -0.62, "asymmetry": 0.18, "isotope": "79Br", "quadrupole_coupling_size_MHz": 4.61, "highest_NQR_line_MHz": 2.32}}}, "structure": {"cell": {"a": 8.616, "b": 14.857, "c": 8.705, "beta": 109.28}, "sites": [["Cs", "4i", 0.27, 0, 0.7464], ["Cs", "8j", 0.2334, 0.3442, 0.7365], ["Au", "2a", 0, 0, 0], ["Au", "4g", 0, 0.3218, 0], ["H", "2d", 0, 0.5, 0.5], ["Br", "4h", 0, 0.164, 0.5]], "relaxed_in": "r²SCAN+rVV10", "starting_structure": "a calculated one from the Alexandria database"}, "ground_state": {"method": "r²SCAN+rVV10", "program": "dft", "energy_above_hull_meV_per_atom": 82, "magnetic_order": "none"}, "notes_on_the_results": {"notes": ["By Löwdin's projections in the DFT code, Au1's d orbitals hold 9.83 electrons, and dxy + dx²−y² − (dxz + dyz)/2 − dz² is +0.01, with z along the axis of Vzz; Au2's d orbitals hold 9.83 electrons, and dxy + dx²−y² − (dxz + dyz)/2 − dz² is 0.00, with z along the axis of Vzz. These counts move charge from anions to cations, so they compare only between sites with like neighbours, and to about 0.03 electron. A positive imbalance makes Vzz more positive, but uneven p orbitals, which aren't counted, often outweigh it.", "The gradient at Au1 and Au2 is less sure than the known error says. Those of linear gold(I) were 11 to 38% too small, and those of square-planar gold(III) up to 1.9 mm/s off, most of all where the measured one is near zero.", "Where the asymmetry is near 1, Vzz's sign and axis say little."]}, "run_times": {"this_property": ["r²SCAN+rVV10 single point with electric field gradients (12 atoms, 84 k-points): 80 s on 4 vCPUs (Intel Xeon).", "r²SCAN+rVV10 single point (12 atoms, 84 k-points): 19 s on 16 vCPUs (Intel Xeon).", "Together these used 10 vCPU-minutes."]}}